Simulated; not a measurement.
{"formula": "Sc4HfN4", "space_group": "R-3m", "property": "electron–phonon coupling and superconductivity", "method": {"name": "Harmonic phonons and their coupling to the electrons by linear response in r²SCAN, without spin–orbit coupling, and then the isotropic Eliashberg equations, with an assumed μ* of 0.13, the conventional value (arXiv:cond-mat/9604124), which we take at the phonons' root mean square energy", "program": "dft", "known_error": "In our tests on 39 superconductors it gave 0.3 to 5.5 times the measured transition temperature, and typically 1.3 times, on 20 its λ was typically 1.5 times the value inferred from experiment, and a few metals that hardly superconduct, or don't, got transitions of up to 12 K."}, "notes": ["The mesh of phonons stands for a supercell 13 Å wide. The electrons' smearing of 0.4 eV, with which the phonons were calculated, can hide a weak charge-density wave. For the sums over the Fermi surface, the phonons and their coupling were interpolated onto a much denser mesh.", "Our own script gets the gap at 0 K, which is Δ and not 2Δ, from the isotropic transition by Mitrović's fit, the coherence length from that gap, and the penetration depth from λ and the plasma energy, as means over directions for a crystal without defects."], "caution": "Some of these results are doubtful; see the notes after them.", "values": {"electron_phonon_coupling_lambda": 0.37, "lambda_by_the_element_that_moves": {"Sc": 0.2, "Hf": 0.03, "N": 0.15}, "three_lowest_branches_share_of_lambda_percent": 8, "most_strongly_coupled_share_of_the_zone_that_gives_half_of_lambda_percent": 42, "superconducting_temperature_K": 0.4, "superconducting_temperature_at_other_mu_star_K": {"0.10": 1.1, "0.16": 0.1}, "superconducting_temperature_anisotropic_K": 0.46, "superconducting_temperature_by_mcmillans_formula_K": 0.47, "superconducting_temperature_by_allen_and_dynes_formula_K": 0.48, "superconducting_gap_meV": 0.061, "london_penetration_depth_nm": 63, "coherence_length_nm": 1100, "sommerfeld_coefficient_with_phonon_enhancement_mJ_per_K2_per_mol_of_formula_units": 11, "states_of_both_spins_at_fermi_level_per_eV_per_atom": 0.37, "plasma_energy_eV": 3.7, "root_mean_square_fermi_speed_1e6_m_per_s": 0.42, "coupling_weighted_logarithmic_mean_phonon_energy_meV": 38, "coupling_weighted_root_mean_square_phonon_energy_meV": 45, "lambda_times_mean_square_phonon_energy_meV2": 760, "phonon_energy_below_which_half_of_lambda_lies_meV": 39, "highest_phonon_energy_meV": 73}, "structure": {"cell": {"a": 3.2, "c": 39.372}, "sites": [["Sc", "6c", 0, 0, 0.204], ["Sc", "6c", 0, 0, 0.3995], ["Hf", "3a", 0, 0, 0], ["N", "6c", 0, 0, 0.0999], ["N", "6c", 0, 0, 0.3012]], "relaxed_in": "r²SCAN", "starting_structure": "a calculated one, made by putting other elements into a structure from the Materials Project or the Crystallography Open Database and relaxing it with the learned potential PET-OMat"}, "ground_state": {"method": "r²SCAN", "program": "dft", "energy_above_hull_meV_per_atom": 47, "magnetic_order": "none"}, "notes_on_the_results": {"notes": ["The anisotropic transition temperature is from equations that let the gap vary over the Fermi surface, and follow the density of states away from the Fermi level. At a quarter of that temperature, the middle 90% of the states at the Fermi level have gaps of 0.058 to 0.081 meV, a spread of 33% of their mean. With a transition under 1 K, that spread is unsure, and isn't among the values.", "With an eighth of the points on the mesh for the Fermi surface, λ comes out within 1%, and the transition within 0.1 K. The full mesh's density of states is within 3% of the converged one. The phonons' own mesh wasn't refined. At q = (0, 0, 1.5) and q = (0.5, 0, 0.5) in the reciprocal axes of the cell that is given, where a distortion would double the primitive cell, the phonons are merely interpolated, so an instability there could be missed."]}, "run_times": {"this_property": ["r²SCAN single point (9 atoms, 100 k-points): 5 s on 4 vCPUs (Intel Xeon).", "r²SCAN relaxation (9 atoms, 361 k-points, 4 steps): 9 s on 4 vCPUs (Intel Xeon 6975P-C).", "r²SCAN single point (9 atoms, 675 k-points): 9 s on 4 vCPUs (Intel Xeon 6975P-C).", "r²SCAN DFPT electron–phonon coupling with its ground state, Boltzmann resistivity and Eliashberg equations (9 atoms, 432 k-points, 16-point q-mesh, 8,192-point fine k- and q-mesh): 23 min on 60 vCPUs (Intel Xeon).", "Together these used 23 vCPU-hours."]}}